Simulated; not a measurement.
{"formula": "InWO4", "space_group": "Cmmm", "property": "refractive index and optical absorption", "method": {"name": "r²SCAN+U by independent particles, moved to HSE06's gap, without excitons, local fields, phonons or spin–orbit coupling", "program": "dft", "known_error": "We have no test on magnets, and in our tests on 54 other crystals with direct gaps over 1.2 eV, it missed the refractive index measured below the gap by 3% on average."}, "notes": ["In a magnet one shift for all transitions is crude, and those within an ion's own shell, which colour many such crystals, are missing. If p, d or f levels of W form a band edge, spin–orbit coupling mixes them, which can brighten a weak or forbidden transition, though not one that parity forbids, and can shrink the spread between polarisations.", "Spin–orbit coupling, which is left out, may change the gap and this spectrum.", "The onsets share the error of HSE06's gap. In our one test on a magnet of a 4d or 5d metal HSE06's gap was about 2 eV wider than the measured one, and in 44 magnetic insulators of 3d metals it missed by 0.7 eV on average.", "Coordinates of k are in the reciprocal axes of the conventional cell.", "The remaining notes are on the crystal's structure and ground state.", "The gap in r²SCAN+U may be too narrow, but a U on Mo or W can also open a gap in a crystal that is really a metal.", "The magnetic orders were compared without spin–orbit coupling, which is strong on W, and can change which is lowest.", "r²SCAN+U can choose the wrong magnetic order, or give one to a crystal that really has none.", "A U can give moments to a compound with one d electron that really has none, as it does the metal SrVO₃, and VO₂, whose ions really pair."], "caution": "Some of these results are doubtful; see the notes after them.", "values": {"refractive_index_at_long_wavelengths": 2.25, "electronic_permittivity": 5.08, "refractive_index_at_589_nm": 2.4, "refractive_index_at_589_nm_by_polarisation": {"along a": 2.54, "along b": 2.19, "along c": 2.45}, "birefringence_at_long_wavelengths": 0.279, "birefringence_at_589_nm": 0.358, "abbe_number": null, "onset_of_direct_absorption_at_1_per_μm_eV": 2.24, "onset_above_band_gap_eV": 0.35, "onset_of_direct_absorption_at_10_per_μm_eV": 4.21, "direct_absorption_at_589_nm_per_μm": 0, "efficiency_of_an_ideal_solar_cell_0.5_μm_thick_by_direct_absorption_percent": 12.8}, "structure": {"cell": {"a": 6.641, "b": 6.765, "c": 3.235}, "sites": [["In", "2a", 0, 0, 0], ["W", "2c", 0.5, 0, 0.5], ["O", "4h", 0.2141, 0, 0.5], ["O", "4i", 0, 0.318, 0]], "relaxed_in": "r²SCAN+U (U = 3 eV on W)", "starting_structure": "a calculated one, made by putting other elements into a structure from the Materials Project or the Crystallography Open Database and relaxing it with the learned potential PET-OMat"}, "ground_state": {"method": "r²SCAN+U", "program": "dft", "energy_above_hull_meV_per_atom": 0, "magnetic_order": "ferromagnetic", "kind_of_order_is_decided_in_this_method": false}, "notes_on_the_results": {"notes": ["Every transition is moved down by 0.07 eV, which makes the least direct gap 2.13 eV, as in HSE06. The band gap in HSE06 is 1.88 eV, and without a phonon or the flip of a spin nothing is absorbed between the two.", "The transition across r²SCAN+U's least direct gap, at a point near k = (0.66, 0.01, 0.22), is weak: its Kane energy 2|p|²/m is 0.12 eV, as a mean over polarisations (0.24 along a, 0.00 along b and 0.13 along c). The first transition at that point whose mean Kane energy is 1 eV or more lies 2.15 eV higher.", "Some polarisation reaches 1 per μm at 2.18 eV, and at 2.34 eV all of them do, a spread of 0.16 eV. By axis, it is first reached at 2.18 eV along a, 2.34 eV along b and 2.25 eV along c.", "Up to 9 eV, the mean ε₂, smoothed, has peaks of 0.39 at 2.5 eV and 7.6 at 4.9 eV.", "The mean index rises by 0.0427 from 656 to 486 nm, for an Abbe number of 32.8, which doesn't count, since the crystal absorbs at or near those wavelengths.", "Sunlight (AM1.5G) offers 17.4 mA/cm² above the band gap of 1.88 eV, of which a film 500 nm thick on a mirror, with no reflection at its front, absorbs 8.9. With only the radiative loss of a perfect absorber with that gap, a film's efficiency would be 12.8%.", "HSE06 can hold up moments and open a false gap in a compound of a 4d or 5d metal that is really a metal, as many ruthenates and molybdates are.", "The remaining notes are on the crystal's structure and ground state.", "Two compounds that might be among its lowest competing phases, W₈O₂₁ (from the Materials Project, space group Pbam, with 116 atoms in its primitive cell) and W₂₅O₇₃ (from the Materials Project, space group P2/c, with 196 atoms in its primitive cell), went uncalculated, so the energy above the hull may be too low.", "The magnetic order is undecided, since the lowest states are too close to rank with confidence.", "The gap depends on the order: in r²SCAN+U and on the same k-points, another state, with opposed spins and no net moment, has a gap that is 0.12 eV wider.", "A U works against bonds between atoms of Mo or W, and favours moments in their place: in our tests with r²SCAN, it removed the pairs of MoO₂'s measured structure, and took the real La₂Mo₂O₇ from 9 to 67 meV per atom above the hull. Here such atoms have moments and lie near enough to bond, so those moments, the structure and any gap may be false, and the crystal may seem more stable than it is."]}, "run_times": {"this_property": ["HSE06 single point with band energies, 2 runs (6 atoms, 147 k-points, bands at 5 k-points, spin-polarised): 52 to 64 s each on 16 vCPUs.", "PBEsol+U single point, 2 runs (6 atoms, 45 k-points, spin-polarised): 4 s each on 4 vCPUs (Intel Xeon).", "PBEsol+U search for the lowest filling of the orbitals (6 atoms, 45 k-points, spin-polarised, light settings): 11 s on 4 vCPUs (Intel Xeon).", "r²SCAN+U single point with independent-particle optics, 2 runs (6 atoms, 512 k-points, spin-polarised): 32 s (1 k-point for the optics, 15 empty bands) and 3.4 min (23 empty bands) on 4 vCPUs (Intel Xeon).", "Together these used 48 vCPU-minutes."]}}